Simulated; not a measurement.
{"formula": "YCrO3", "space_group": "R-3c", "property": "magnetocrystalline anisotropy and orbital moments", "method": {"name": "r²SCAN with spin–orbit coupling, in the projected form, by second variation, without the spins' canting", "program": "dft", "known_error": "On insulators with first-row d³ or high-spin d⁵ ions in our tests, it missed the measured anisotropy by up to 0.35 meV per magnetic atom. On eight of those in the DFT code, second variation missed by up to 0.13 meV, which was half of that crystal's measured value, and gave the wrong sign for one with a tiny anisotropy. r²SCAN has no unique form for spins that can tilt. On 60 random magnets with small cells, in the DFT code but with older PAW data and coarser k-meshes, the spin–orbit part in its multicollinear form, which we trust less, differed from the projected form's by a median of 21%, and had the other sign for 6."}, "notes": ["In the calculated order, spins are opposed in all of the Cr–Cr pairs at 3.80 Å and in none at 5.30 Å. The real crystal's pattern can be another.", "Spin–orbit coupling is added to the collinear state by second variation. In r²SCAN the spin moments within atomic spheres are Cr ±2.32 μB. This calculation leaves out the U, so its moments and gap differ from the ground state's. Without spin–orbit coupling, and on a rough k-mesh, the gap is about 2.7 eV.", "The anisotropy is for 0 K, and includes the dipolar energy. We haven't tested the orbital moments against measurements.", "The remaining notes are on the crystal's structure and ground state.", "In our tests on oxides, the gap in r²SCAN with a U missed measured ones by 0.5 eV on average, and was about as often too wide as too narrow.", "r²SCAN+U can choose the wrong magnetic order, or give one to a crystal that really has none."], "caution": "Some of these results are doubtful; see the notes after them.", "structure": {"cell": {"a": 5.439, "c": 12.804}, "sites": [["Y", "6a", 0, 0, 0.25], ["Cr", "6b", 0, 0, 0], ["O", "18e", 0.4071, 0, 0.25]], "relaxed_in": "r²SCAN+U (U = 1 eV on Cr)", "starting_structure": "a calculated one from the Open Quantum Materials Database"}, "values": {"anisotropy_constant_MJ_per_m3": 0.16, "anisotropy_energy_meV_per_magnetic_atom": 0.054, "easy_axis": "c", "direction_is_clear_of_the_known_error": false, "orbital_moments_μB": {"spins along c": {"Cr": -0.024}, "spins along a": {"Cr": -0.021}}}, "ground_state": {"method": "r²SCAN+U", "program": "dft", "energy_above_hull_meV_per_atom": 60, "magnetic_order": "antiferromagnetic"}, "notes_on_the_results": {"notes": ["The easy axis comes out as c. Spins at right angles to it, along a, cost 0.054 meV per magnetic atom more, so K = 0.157 MJ/m³. In our tests on insulators semilocal functionals have missed by as much as this K, so which direction is easiest is in some doubt.", "In meV per magnetic atom, the energy along a less that along c is made of +0.053 from spin–orbit coupling in second variation and +0.001 from the dipolar fields between the atoms (without a sample's shape). Half the change in each element's spin–orbit energy is Y +0.002, Cr +0.050, O +0.000. That splits what two elements cause together equally between them, and would add up to the first part if second order were exact.", "Orbital moments are means over a site's atoms, projected on orthogonalised (Löwdin) atomic orbitals, in second variation, and positive where parallel to the atom's spin.", "The dipolar part is summed over the spin density of the run without spin–orbit coupling. It leaves out each atom's field on itself, taking an atom to be all the points that lie nearest to it. With touching spheres as the atoms, it would be +0.005 meV per magnetic atom, in place of +0.001.", "In its projected form, r²SCAN sees the spin density only along the direction that is being tested, so a tilt of the spins away from that direction has no exchange field. Symmetry lets the spins cant when they lie along some of these directions. The projected form leaves out the energy of that canting, which can exceed the whole anisotropy, and reverse its sign. Second variation in the multicollinear form, which includes canting but can also give an ion a false anisotropy, above all one of spin ½, would make the whole energy along a less that along c +0.024 meV per magnetic atom, in place of +0.054.", "The finest k-mesh has 864 points, with a smearing of 0.05 eV. The directions are compared by their free energies at that smearing. The PAW data and the cutoff, of 594 eV, are the defaults of the DFT code.", "The remaining notes are on the crystal's structure and ground state.", "The crystal lies 60 meV per atom above another structure of this formula, one from the Materials Project in space group Pnma."]}, "run_times": {"this_property": ["r²SCAN single point (10 atoms, 108 k-points, spin-polarised): 13 s on 4 vCPUs (Intel Xeon).", "NumPy and SciPy, dipolar sum over the spin density: 8 s on 4 vCPUs (Intel Xeon).", "r²SCAN single point with force-theorem magnetic anisotropy, continued from the converged state, 2 runs (10 atoms, 108 k-points, 864-point k-mesh for the non-self-consistent bands, spin-polarised): 1.9 to 2.2 min each on 4 vCPUs (Intel Xeon).", "Together these used 18 vCPU-minutes."]}}